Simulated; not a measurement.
{"formula": "Ca4IrZn3", "space_group": "Pmm2", "property": "relaxed structure and formation energy", "method": {"name": "r²SCAN", "program": "our DFT code", "known_error": "On alloys and other crystals with few anions or none in our tests, it missed measured formation enthalpies by 0.05 eV per atom and volumes by 1.5% on average. Its competing phases and elements may have used any of our builds. Put on one zero, their energies agreed within 0.13 meV per atom in nine of ten, but about one magnetic run in fifty ended in another state."}, "notes": ["A learned potential took the relaxation's first steps, and DFT finished it. No distortion of lower symmetry was looked for, except any that an order of spins or orbitals brings, so the crystal may be unstable against one.", "The values with spin–orbit coupling rest on a further run, with no atom moved. All the others leave it out. In our tests on six compounds, our DFT code and VASP differed by 0.01 eV per atom on average in the coupling's effect on the formation energy.", "The hull is built from a list of measured and predicted phases of these elements, in the same method. Most of those were relaxed by a learned potential and then loosely by DFT, which in a few left the potential's cell as it was.", "In our tests the cohesive energies of 22 transition metals missed by 0.4 eV per atom on average, and a compound carries its elements' errors in proportion.", "The states at the Fermi level are averaged over about 0.1 eV.", "A label such as Ca1 counts that element's sites, in the structure's order.", "The formation energy is relative to fcc Ca, fcc Ir and hcp Zn.", "Our list of phases has no other structure of this formula, so none was compared."], "values": {"formation_energy_eV_per_atom": -0.32, "energy_above_hull_meV_per_atom": 26, "cohesive_energy_eV_per_atom": 2.8, "band_gap_eV": 0.0, "states_at_fermi_level_per_eV_per_atom": 0.58, "unenhanced_sommerfeld_coefficient_mJ_per_K2_per_mol_of_atoms": 1.38, "density_g_per_cm3": 4.55, "volume_Å3_per_atom": 25.0, "magnetic_order": "none", "formation_energy_with_spin_orbit_eV_per_atom": -0.309, "band_gap_with_spin_orbit_eV": 0.0, "states_at_fermi_level_with_spin_orbit_per_eV_per_atom": 0.6, "dimensions_of_bonding": 3, "is_polar": true, "nearest_neighbours_Å": {"Ir–Zn": 2.49, "Zn–Zn": 2.54, "Ca–Ir": 2.93, "Ca–Zn": 3.01}, "neighbours": {"Ca1": "1 Ir at 3.05 Å, 6 Zn (4 at 3.21 and 2 at 3.25 Å) and 4 Ca at 3.72 Å", "Ca2": "7 Zn (2 at 3.13, 4 at 3.16 and 1 at 3.27 Å) and 6 Ca (4 at 3.92 and 2 at 4.04 Å)", "Ca3": "2 Ir at 2.93 Å, 5 Zn (4 at 3.11 and 1 at 3.46 Å) and 6 Ca (2 at 3.62 and 4 at 3.92 Å)", "Ca4": "3 Zn (2 at 3.01 and 1 at 3.29 Å), 4 Ir at 3.14 Å and 6 Ca (2 at 3.62 and 4 at 3.72 Å)", "Ir": "2 Zn at 2.49 Å (119° apart) and 7 Ca (2 at 2.93, 1 at 3.05 and 4 at 3.14 Å)", "Zn1": "2 Ir at 2.49 Å (119° apart) and 7 Ca (2 at 3.01, 4 at 3.11 and 1 at 3.27 Å)", "Zn2 and Zn3": "2 Zn at 2.54 Å (116° apart) and 7 Ca at 3.13 to 3.46 Å"}, "lowest_mixture_of_other_formulas": [{"formula": "Ca3IrZn2", "space_group": "Pnma", "share_of_atoms": 0.75, "formation_energy_eV_per_atom": -0.378, "structure_is_from": "Alexandria"}, {"formula": "CaZn", "space_group": "Pnma", "share_of_atoms": 0.25, "formation_energy_eV_per_atom": -0.252, "structure_is_by_analogy": true}], "energy_above_that_mixture_meV_per_atom": 26}, "structure": {"cell": {"a": 4.23, "b": 4.296, "c": 11.007}, "sites": [["Ca", "1a", 0, 0, 0], ["Ca", "1b", 0, 0.5, 0.3106], ["Ca", "1c", 0.5, 0, 0.5385], ["Ca", "1d", 0.5, 0.5, 0.8027], ["Ir", "1a", 0, 0, 0.723], ["Zn", "1b", 0, 0.5, 0.6078], ["Zn", "1c", 0.5, 0, 0.2246], ["Zn", "1d", 0.5, 0.5, 0.1015]], "relaxed_in": "r²SCAN", "before_relaxation": {"source": "a calculated one from the Alexandria database", "space_group": "Pmm2", "cell": {"a": 4.189, "b": 4.393, "c": 11.035}, "sites": [["Ca", "1a", 0, 0, 0], ["Ca", "1b", 0, 0.5, 0.3101], ["Ca", "1c", 0.5, 0, 0.5374], ["Ca", "1d", 0.5, 0.5, 0.8036], ["Ir", "1a", 0, 0, 0.7239], ["Zn", "1b", 0, 0.5, 0.6068], ["Zn", "1c", 0.5, 0, 0.2269], ["Zn", "1d", 0.5, 0.5, 0.1002]]}}, "notes_on_the_results": {"notes": ["No lower state came from starting with parallel spins. The first, coarse run had moments, which died in the relaxation."]}, "run_times": {"relaxation_and_ground_state": ["The learned potential PET-MAD, first guess at the structure, which DFT may not use (8 atoms): 12 s on 4 vCPUs (AMD EPYC).", "Our DFT code, r²SCAN single point, 5 runs (8 atoms): from 16 s (168 k-points, light settings) to 37 s (432 k-points) on 4 vCPUs (AMD EPYC), summing to 2.3 min.", "Our DFT code, r²SCAN relaxation, 3 runs (8 atoms, 5 steps): from 15 s (432 k-points) to 28 s (196 k-points, spin-polarised) on 16 vCPUs (AMD EPYC), summing to 70 s.", "Our DFT code, r²SCAN single point with band energies (8 atoms, 240 k-points, bands at 207 k-points): 12 s on 16 vCPUs (AMD EPYC).", "Our DFT code, r²SCAN single point with density of states (8 atoms, 147 k-points, 1,176-point k-mesh for the density of states): 10 s on 16 vCPUs (AMD EPYC).", "Our DFT code, r²SCAN+SOC single point with density of states (8 atoms, 147 k-points, 1,176-point k-mesh for the density of states): 37 s on 16 vCPUs (AMD EPYC).", "Together these used 44 vCPU-minutes."]}}